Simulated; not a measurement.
{"formula": "CsK2NpO5", "space_group": "Immm", "property": "Bader charges", "method": {"name": "r²SCAN, with Bader's analysis of the density", "program": "our DFT code", "known_error": "In our tests on over 100 crystals, our DFT code's and VASP's mean charges of an element differed by 0.01 e in the median, and by about 0.3 e at most, in perchlorates, where our DFT code's match a calculation with all the electrons."}, "notes": ["Sites are numbered by element in the order of the structure's list, and are given only where an element's atoms differ by 0.05 e or more.", "A Bader charge is not an oxidation state: in a salt it's usually smaller, and in an alloy it also counts how the atoms share the space.", "Our own script averages the atoms' charges, and gives any maximum of the density on a bond between two like atoms of a non-metal or metalloid to those atoms.", "The values leave out spin–orbit coupling.", "The remaining notes are on the crystal's structure and ground state.", "Where empty 5f levels set the gap, that in r²SCAN can be far narrower than a hybrid functional's, and we haven't tested it against measurement.", "With spin–orbit coupling a gap in r²SCAN is usually too narrow, so it needn't be nearer the real one than the gap without."], "structure": {"cell": {"a": 4.376, "b": 6.553, "c": 12.072}, "sites": [["Cs", "2a", 0, 0, 0], ["K", "4j", 0.5, 0, 0.273], ["Np", "2c", 0.5, 0.5, 0], ["O", "2d", 0.5, 0, 0.5], ["O", "8l", 0, 0.2065, 0.3843]], "relaxed_in": "r²SCAN", "starting_structure": "a calculated one from the Alexandria database"}, "values": {"mean_charges_e": {"Cs": 0.86, "K": 0.86, "Np": 2.88, "O": -1.09}, "charges_of_unlike_sites_e": {"O1": -1.17, "O2": -1.07}, "mean_basin_volumes_Å3": {"Cs": 34.9, "K": 20.2, "Np": 13.1, "O": 16.6}}, "ground_state": {"method": "r²SCAN", "program": "our DFT code", "energy_above_hull_meV_per_atom": 0, "magnetic_order": "none"}, "run_times": {"this_property": ["Our DFT code, r²SCAN single point with Bader charges (9 atoms, 243 k-points): 35 s on 4 vCPUs (Intel Xeon)."]}}